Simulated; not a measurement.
{"formula": "Mn4OF6", "space_group": "P4_2/nmc", "property": "band gap", "method": {"name": "HSE06, without phonons or spin–orbit coupling", "program": "dft", "known_error": "We have no test on such salts of divalent manganese, and in our tests on ten ionic halides without moments, to which it gave 4 to 6 eV, HSE06 was 1.1 to 2.6 eV narrower than the measured band gap."}, "notes": ["Excitations within a partly filled d shell can absorb light far below this gap.", "The remaining notes are on the crystal's structure and ground state.", "r²SCAN+U can choose the wrong magnetic order, or give one to a crystal that really has none."], "caution": "The crystal's structure or ground state is in some doubt; see the notes after the results.", "values": {"band_gap_eV": 4.11, "gap_type": "direct", "valence_top_at": "Γ", "conduction_bottom_at": "Γ", "least_direct_gap_eV": 4.11, "sizes_of_the_largest_moments_within_atomic_spheres_μB": {"Mn": 4.19}}, "structure": {"origin_choice": 2, "cell": {"a": 7.169, "c": 5.151}, "sites": [["Mn", "8g", 0.25, 0.0003, 0.0557], ["O", "2a", 0.75, 0.25, 0.75], ["F", "4d", 0.25, 0.25, 0.3325], ["F", "8f", 0.5409, 0.4591, 0.25]], "relaxed_in": "r²SCAN+U (U = 1.7 eV on Mn)", "starting_structure": "a calculated one from the Materials Project"}, "ground_state": {"method": "r²SCAN+U", "program": "dft", "energy_above_hull_meV_per_atom": 4, "band_gap_eV": 3.03, "magnetic_order": "antiferromagnetic"}, "notes_on_the_results": {"notes": ["The remaining notes are on the crystal's structure and ground state.", "Learned potentials relaxed some other structures of this formula and put them higher, and DFT didn't calculate them, so one may still be lower.", "In its magnetic order, a distortion shifts atoms by up to 0.02 Å, which is averaged out in the structure that is given."]}, "run_times": {"this_property": ["HSE06 single point with band energies (22 atoms, 24 k-points, bands at 3 k-points, spin-polarised): 70 s on 16 vCPUs (AMD EPYC)."]}}